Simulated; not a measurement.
{"formula": "Mg5PdAg4", "space_group": "P4/mmm", "property": "phonon-limited electrical resistivity", "method": {"name": "Harmonic phonons and their coupling to the electrons by linear response in r²SCAN, without spin–orbit coupling, and then the Boltzmann equation, whose result our own script scales to the converged plasma energy", "program": "dft", "known_error": "In our tests it gave 0.35 to 1.6 times the measured resistivities of 37 compounds, and typically 0.85 times."}, "notes": ["The mesh of phonons stands for a supercell 13 Å wide. The electrons' smearing of 0.4 eV, with which the phonons were calculated, can hide a weak charge-density wave. For the sums over the Fermi surface, the phonons and their coupling were interpolated onto a much denser mesh.", "The resistivity that is given without an axis is the inverse of the conductivity's mean over directions, the mean free path is a mean too, and the plasma energy a root mean square.", "In our tests on 20 superconductors, λ in r²SCAN was typically 1.5 times the value inferred from experiment."], "caution": "Some of these results are doubtful; see the notes after them.", "values": {"resistivity_300K_microohm_cm": 4.6, "resistivity_by_axis_300K_microohm_cm": {"a": 4.3, "c": 5.0}, "resistivity_rise_300K_percent_per_K": 0.35, "resistivity_77K_microohm_cm": 0.87, "resistivity_of_8nm_wire_along_best_of_three_axes_300K_microohm_cm": 12, "current_weighted_mean_free_path_300K_nm": 22, "drude_lifetime_300K_fs": 17, "electronic_thermal_conductivity_by_wiedemann_franz_300K_W_per_m_K": 160, "plasma_energy_eV": 8.0, "plasma_energy_by_axis_eV": {"a": 8.1, "c": 7.7}, "root_mean_square_fermi_speed_1e6_m_per_s": 1.2, "states_of_both_spins_at_fermi_level_per_eV_per_atom": 0.29, "electron_phonon_coupling_lambda": 0.24, "transport_electron_phonon_coupling": 0.26, "phonon_energy_below_which_half_of_the_transport_coupling_lies_meV": 9.9, "phonon_energy_below_which_half_of_the_resistivity_at_77K_lies_meV": 9.2}, "structure": {"cell": {"a": 3.237, "c": 16.768}, "sites": [["Mg", "1a", 0, 0, 0], ["Mg", "2g", 0, 0, 0.2045], ["Mg", "2g", 0, 0, 0.4095], ["Pd", "1d", 0.5, 0.5, 0.5], ["Ag", "2h", 0.5, 0.5, 0.1018], ["Ag", "2h", 0.5, 0.5, 0.3069]], "relaxed_in": "r²SCAN", "starting_structure": "a calculated one from the Alexandria database"}, "ground_state": {"method": "r²SCAN", "program": "dft", "energy_above_hull_meV_per_atom": 1, "magnetic_order": "none"}, "notes_on_the_results": {"notes": ["In μΩ cm, the resistivity is 1207 times the transport coupling, λ_tr, over the square of the plasma energy in eV, times 0.97 for how fully 300 K excites the phonons, and times 0.96 for the rest: the current favours the states that scatter least, and the bands change within kT of the Fermi level. The rise with temperature and the value at 77 K are by Ziman's formula, which at 77 K lay 10 to 80% above the full Boltzmann equation in our tests.", "The wire is a square one along a, the best of three directions at right angles, whose walls scatter every electron diffusely. Wires in other directions may differ: in our two tests on cubic metals, they gave up to 7% more in NiAl, and about twice as much in ReO₃.", "The mean free path isn't scaled to the converged plasma energy, and its convergence with the mesh for the Fermi surface wasn't checked. With an eighth of the points on the mesh for the Fermi surface, the resistivity comes out within 1%, and the wire's differs by under 1%. The full mesh's density of states is within 3% of the converged one. The phonons' own mesh wasn't refined. At q = (0, 0, 0.5), q = (0.5, 0, 0.5) and q = (0.5, 0.5, 0.5) in the reciprocal axes of the cell that is given, where a distortion would double the primitive cell, the phonons are merely interpolated, so an instability there could be missed."]}, "run_times": {"this_property": ["r²SCAN single point, 2 runs (10 atoms): 7 s (50 k-points) and 21 s (484 k-points) on 4 vCPUs (Intel Xeon).", "r²SCAN relaxation (10 atoms, 256 k-points, 5 steps): 10 s on 16 vCPUs (Intel Xeon).", "r²SCAN DFPT electron–phonon coupling with its ground state, Boltzmann resistivity and Eliashberg equations (10 atoms, 432 k-points, 16-point q-mesh, 8,192-point fine k- and q-mesh): 18 min on 60 vCPUs (Intel Xeon).", "Together these used 18 vCPU-hours."]}}